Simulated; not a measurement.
{"formula": "Ba3CaSi2", "space_group": "Ibam", "property": "point defect", "of": {"defect": "Ba on Ca's site"}, "method": {"name": "r²SCAN supercell at one k-point, searched from several starting structures in PBEsol, corrected for its size, and set against HSE06's band edges", "program": "VASP 6.6.1, with our DFT code for the band edges and the permittivity, and pydefect 0.10.1 for the correction"}, "notes": ["Charges from +2 to −2 were calculated, in a supercell of 48 atoms whose images lie 10.6 Å apart. There, at one mean-value k-point, away from Γ, VASP relaxed 19 defect structures with PBEsol, and then, with r²SCAN, the best at each charge that the defect held. A relaxation stops, often at its first step in the second functional, once it is predicted to gain under 4 meV more in the first or 8 meV in the second, and that gain is counted. One that runs out of steps may have up to 50 meV left. The size correction (after Kumagai and Oba) uses a static permittivity of 21 to 63 by axis, from our DFT code's perturbation theory with r²SCAN. That functional gives this crystal a direct gap of only 0.15 eV, so the permittivity is a rough one, from a coarse k-mesh that avoids the points of high symmetry."], "caution": "Some of these results are doubtful; see the notes after them.", "values": {"host_band_gap_eV": 0.34, "stable_charges": [0], "transition_levels": [], "formation_energy_with_fermi_level_at_valence_band_top_eV": {"+1": 0.78, "0": 0.38}, "formation_energy_with_fermi_level_in_mid_gap_eV": 0.38, "growth_for_these_energies": {"favours_the_defect": "most", "chemical_potentials_from_elements_at_0_K_eV": {"Ba": 0.0, "Ca": -0.26}, "in_equilibrium_with": ["the phases into which the crystal would decompose, in its place", "solid Ba₂Si from the Materials Project", "solid BaCaSi from the Materials Project"]}}, "structure": {"cell": {"a": 7.693, "b": 16.066, "c": 7.276}, "sites": [["Ba", "4a", 0, 0, 0.25], ["Ba", "8j", 0.204, 0.313, 0], ["Ca", "4b", 0.5, 0, 0.25], ["Si", "8j", 0.2225, 0.6131, 0]], "relaxed_in": "r²SCAN", "starting_structure": "a calculated one from the Alexandria database"}, "ground_state": {"method": "r²SCAN", "program": "our DFT code", "energy_above_hull_meV_per_atom": 44, "magnetic_order": "none"}, "notes_on_the_results": {"notes": ["Aligned by the mean electrostatic potential, HSE06's valence-band top lies 0.18 eV below r²SCAN's, and its conduction-band bottom 0.03 eV above r²SCAN's, whose gap is 0.13 eV with the supercell's settings. Unless it is said below, a deep level stays put while those edges move, so its depth changes by that edge's shift.", "The defect is neutral at every Fermi level, with no level in the gap. No positive state was found to be stable in the gap (though the crossing (+1/0) lies only 0.40 eV inside the valence band).", "At a charge of 0, it has 4 Si at 3.25 Å, 2 Ca at 3.70 Å and 6 Ba at 3.84 to 3.94 Å, where Ca had 4 Si at 3.09 Å, 2 Ca at 3.64 Å and 6 Ba at 3.85 Å.", "These energies put the crystal 44 meV per atom above its competing phases of other formulas, so it is taken as level with them, which narrows the chemical potentials' range or fixes them.", "With the Fermi level at the valence-band top, the formation energy is 2.27 eV at a charge of +2. By these runs that charge is never stable, and in a larger cell the defect may not keep it.", "At a charge of +1, where it isn't stable, the last carriers may be the band's own, which only so small a cell holds near the defect. An electron that might trap itself beside it wasn't sought. Only the nearest neighbours are listed, so longer bonds may be left out.", "The remaining notes are on the crystal's structure and ground state.", "In r²SCAN, a gap as narrow as this crystal's is often half the real one, or less."], "on_the_method": {"known_error": "This sort of defect wasn't checked systematically, but donors' levels deeper than 0.1 eV were 0.4 eV from measured ones on average, and anion vacancies' 0.6 eV; formation energies were 0.5 eV off for Schottky and Frenkel pairs, nearly all in halides, and a like calculation of neutral oxygen vacancies was 0.8 eV off."}}, "run_times": {"this_property": ["Our DFT code, r²SCAN single point, 2 runs (12 atoms): 5 s (24 k-points) and 9 s (96 k-points) on 4 vCPUs (AMD EPYC).", "Our DFT code, HSE06 single point with band energies, 3 runs (12 atoms, 32 k-points): from 2.4 min to 3.3 min (both of those: bands at 4 k-points) on 16 vCPUs, summing to 8.3 min.", "Our DFT code, r²SCAN single point with band energies (12 atoms, 48 k-points, bands at 4 k-points): 17 s on 4 vCPUs (Intel Xeon).", "Our DFT code, r²SCAN DFPT permittivity and Born charges with their ground state (12 atoms, 16 k-points): 2.3 min on 16 vCPUs (AMD EPYC).", "Our DFT code, r²SCAN DFPT Γ-point phonons with their ground state (12 atoms, 16 k-points): 9.3 min on 16 vCPUs (Intel Xeon).", "pydefect, finite-size charge corrections, 18 runs: 2 to 3 s each on 4 vCPUs (AMD EPYC), summing to 41 s.", "Its runs, timed or not, include those on the perfect crystal, and any on an element, but not those behind its hull of competing phases."]}}